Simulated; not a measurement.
{"formula": "CaLaMnNbO6", "space_group": "Pc", "property": "refractive index and optical absorption", "method": {"name": "r²SCAN+U by independent particles, moved to HSE06's gap, without excitons, local fields, phonons or spin–orbit coupling", "program": "dft", "known_error": "We have no test on magnets, and in our tests on 54 other crystals with direct gaps over 1.2 eV, it missed the refractive index measured below the gap by 3% on average."}, "notes": ["In a magnet one shift for all transitions is crude, and those within an ion's own shell, which colour many such crystals, are missing. r²SCAN+U misplaces the f levels of La, so the transitions from or to them are unreliable.", "The onsets share the error of HSE06's gap. In our tests on 44 magnetic insulators of 3d metals, HSE06 missed the measured gap, mostly an edge of absorption, by 0.7 eV on average, and was usually too wide.", "The remaining notes are on the crystal's structure and ground state.", "In our tests on oxides of divalent Mn or Ni, the gap in r²SCAN with a U was mostly too narrow, by up to 1.8 eV.", "r²SCAN+U can choose the wrong magnetic order, or give one to a crystal that really has none."], "values": {"refractive_index_at_long_wavelengths": 2.13, "electronic_permittivity": 4.54, "refractive_index_at_589_nm": 2.2, "refractive_index_at_589_nm_by_polarisation": {"at 18° from c": 2.18, "at 18° from a": 2.21, "at 4° from b": 2.21}, "birefringence_at_long_wavelengths": 0.025, "birefringence_at_589_nm": 0.029, "abbe_number": 21, "onset_of_direct_absorption_at_1_per_μm_eV": 3.5, "onset_above_band_gap_eV": 0.09, "onset_of_direct_absorption_at_10_per_μm_eV": 3.79, "direct_absorption_at_589_nm_per_μm": 0, "efficiency_of_an_ideal_solar_cell_0.5_μm_thick_by_direct_absorption_percent": 1.2}, "structure": {"cell": {"a": 5.579, "b": 5.761, "c": 9.724, "beta": 124.86}, "sites": [["Ca", "2a", 0, 0.1952, 0], ["La", "2a", 0.4706, 0.2987, 0.4962], ["Mn", "2a", 0.2329, 0.2492, 0.7487], ["Nb", "2a", 0.7317, 0.2468, 0.2466], ["O", "2a", 0.0685, 0.0539, 0.2978], ["O", "2a", 0.3947, 0.4363, 0.1996], ["O", "2a", 0.4872, 0.0363, 0.693], ["O", "2a", 0.5999, 0.2833, 0.0102], ["O", "2a", 0.8762, 0.21, 0.4873], ["O", "2a", 0.9758, 0.4663, 0.8058]], "relaxed_in": "r²SCAN+U (U = 1.7 eV on Mn)", "starting_structure": "a calculated one from the Materials Project"}, "ground_state": {"method": "r²SCAN+U", "program": "dft", "energy_above_hull_meV_per_atom": 0, "magnetic_order": "antiferromagnetic"}, "notes_on_the_results": {"notes": ["Every transition is moved up by 0.98 eV, which makes the least direct gap 3.43 eV, as in HSE06. The band gap in HSE06 is 3.41 eV, and without phonons nothing is absorbed between the two.", "The transition across r²SCAN+U's least direct gap is forbidden or nearly so: its Kane energy 2|p|²/m is under 0.01 eV. The first transition at that point whose mean Kane energy is 1 eV or more lies 2.24 eV higher.", "Some polarisation reaches 1 per μm at 3.48 eV, and at 3.61 eV all of them do, a spread of 0.13 eV. The first polarisation lies at 35° from b and the last nearly perpendicular to the bc plane, 84° apart.", "Up to 10 eV, the mean ε₂, smoothed, has peaks of 2.5 at 4.0 eV, 5.9 at 6.2 eV and 5.7 at 9.2 eV."]}, "run_times": {"this_property": ["HSE06 single point with band energies (40 atoms, 16 k-points, bands at 2 k-points, spin-polarised): 2.2 min on 32 vCPUs (AMD EPYC).", "r²SCAN+U single point with independent-particle optics, 2 runs (40 atoms, 96 k-points, spin-polarised): 14 min (1 k-point for the optics, 164 empty bands) and 90 min (221 empty bands) on 16 vCPUs (AMD EPYC).", "Together these used 29 vCPU-hours."]}}